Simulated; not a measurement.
{"conductor": "Al (fcc)", "boundary": "Σ3 (111)[1-10] symmetric tilt boundary (the coherent twin)", "disorientation_deg": 60.0, "guest": "Cu", "series": ["The resistance that guests add to the Σ3 (111)[1-10] symmetric tilt boundary of Al (fcc)", "The resistance that Cu adds to conductors' grain boundaries"], "method": "Landauer transmission at zero bias between two semi-infinite perfect crystals, from plane-wave PAW DFT in our DFT code, in r²SCAN, PBEsol and LAK (the meta-GGA of Lebeda, Aschebrock and Kümmel), all on one structure. The junction's potential comes from a slab of 46 atoms, with about 15 Å or more of each crystal, k-points that span 38 Å or more, a Gaussian smearing of 0.1 eV and no search for lower electronic states. Each crystal's potential comes from a bulk run of its own. The plane waves fade out smoothly around 450 eV in r²SCAN, 360 eV in PBEsol and 570 eV in LAK. The conductance per area, G, is averaged over the electrons' energies at 300 K, with the atoms at rest, and is summed over 3,091 inequivalent k-points in r²SCAN, which the program refined. With G₁ and G₂ the perfect crystals' ballistic conductances, the specific resistance is 1/G − (1/G₁ + 1/G₂)/2, a formula that takes the arriving electrons' directions to be randomised. 1 fΩ m² is 10⁻¹⁵ Ω m². Those sizes and methods are of the cell with 7.24 guests per nm². The clean boundary has the same cutoffs, in its own repeat.", "structure_found_by": "The clean boundary is flat, ordered and at 0 K. 4,520 trials on interatomic potentials, ranked by the learned potential PET-MAD, proposed its forms. r²SCAN relaxed the best in a periodic bicrystal, whose boundaries are about 14 Å apart, and this is the lowest that ended soundly, or the simplest that ties with it. It was then set between two perfect crystals at r²SCAN's lattice, which were held at the offset of that bicrystal's grains, and r²SCAN relaxed the 21 Å between them again, in a slab with about 7 Å or more of each. At 1.21 guests per nm², a learned potential proposed the guest's sites, r²SCAN relaxed 4 of them, and the lowest sound one was taken. Each denser cell starts from that site in a smaller repeat, with no new search, so it needn't be the lowest form at its coverage, and whether it would form wasn't calculated. Every cell was relaxed as a bicrystal with guests at one of its two boundaries, whose grains could part and slide, and then between perfect crystals as the clean one was. The guests are an ordered array, and not a random one. The dilute guest had no moment over 0.1 μB, so no cell has spin.", "tests": "On 15 ordered grain boundaries in 11 conductors, 25 Å of each crystal in the slab changed the resistance by at most 0.5%. Relaxing a region about 10 Å thicker around each of those boundaries changed its resistance by at most 2%. As a second code, SIESTA with TBtrans repeated 200 of our smaller ordered boundaries in PBEsol, on the same structures and by the same formula. Of those, 95 had a guest, and 183 were drawn at random. It gave no result on 2 more. Our DFT code's whole resistance differed from SIESTA's by a median 1.3%, and by at most 20%. In seven null tests, in which the guest was the host's own atom in a shaken supercell, the resistance came within 1.5% of the clean boundary's, and our margin for a real change is twice that. Without the refined run, what the guests add in the main method moved by a median 0.2% of the clean boundary's resistance, and by at most 3%, in 51 cells of 19 cases. A null test at copper's coherent twin was then 3.6% off, so without that run the margin is 7% at a boundary that reflects under a tenth.", "lab_check": "We found no usable measurement of what a known amount of an impurity adds to a boundary's resistance. On elemental metals' clean boundaries this method missed its lab check, as in earlier studies, since real polycrystals resisted up to several times as much.", "the_dilute_site": {"about": "In r²SCAN, PBEsol and RPBE, on r²SCAN's structures, scaled to each method's lattice, at a fixed length and at 0 K. A negative energy favours the boundary over the guest's lowest site in the bulk. In 20 tests, twice the area moved such an energy by about 0.04 eV on average (3 to 6% of the mean size), and by 0.2 eV at most. The lab check above isn't of these energies.", "sort": "in place of Al", "distance_from_the_boundary's_plane_A": 0.0, "segregation_energy_eV": {"r²SCAN": 0.01, "PBEsol": 0.01, "RPBE": 0.01}}, "by_coverage": [{"guests_per_nm2": 1.21, "guests'_spacing_along_their_rows_and_between_those_A": [9.8, 8.4], "doubts": ["Some of these results are doubtful; see the notes after them."], "results": {"r²SCAN": {"specific_resistance_fOhm_m2": 0.124, "conductance_per_fOhm_m2": 1.192, "perfect_crystal's_ballistic_conductance_per_fOhm_m2": 1.4, "percent_of_channels_reflected": 14.7, "program's_estimate_of_the_k_sum's_error_in_the_conductance_percent": 0.5}, "PBEsol": {"specific_resistance_fOhm_m2": 0.126, "conductance_per_fOhm_m2": 1.241, "perfect_crystal's_ballistic_conductance_per_fOhm_m2": 1.47, "percent_of_channels_reflected": 15.7, "program's_estimate_of_the_k_sum's_error_in_the_conductance_percent": 0.5}, "LAK": {"specific_resistance_fOhm_m2": 0.121, "conductance_per_fOhm_m2": 1.176, "perfect_crystal's_ballistic_conductance_per_fOhm_m2": 1.37, "percent_of_channels_reflected": 14.2, "program's_estimate_of_the_k_sum's_error_in_the_conductance_percent": 0.5}}, "clean_boundary's_specific_resistance_fOhm_m2": {"r²SCAN": 0.136, "PBEsol": 0.132, "LAK": 0.134}, "added_resistance_fOhm_m2": {"r²SCAN": -0.012, "PBEsol": -0.005, "LAK": -0.014}, "added_as_percent_of_the_clean": {"r²SCAN": -9, "PBEsol": -4, "LAK": -10}, "agreement": "All 3 methods with a value have it lower the resistance, by 4% to 10%.", "in_r²SCAN": {"guest's_neighbours_within_1.25_times_its_shortest_bonds_A": {"Al": [2.78, 2.78, 2.79, 2.79, 2.79, 2.79, 2.79, 2.79, 2.79, 2.79, 2.79, 2.79]}, "widening_over_the_clean_boundary_A": -0.01, "grains'_slide_from_the_start_A": 0.0, "largest_change_in_a_distance_under_3.5_A_from_the_start_A": 0.01, "guest's_Bader_charge_e": "left out, as the program doubted its basins"}, "notes_on_the_results": {"doubts": ["The methods differ by more than twofold on what the guest adds, so its size is unsettled.", "In r²SCAN and PBEsol and LAK this cell or the clean one lacks the second, refined self-consistent run, so their difference is less sure."]}}, {"guests_per_nm2": 2.89, "guests'_spacing_along_their_rows_and_between_those_A": [4.9, 7.1], "doubts": ["Some of these results are doubtful; see the notes after them."], "results": {"r²SCAN": {"specific_resistance_fOhm_m2": 0.128, "conductance_per_fOhm_m2": 1.186, "perfect_crystal's_ballistic_conductance_per_fOhm_m2": 1.4, "percent_of_channels_reflected": 15.2, "program's_estimate_of_the_k_sum's_error_in_the_conductance_percent": 0.4}, "PBEsol": {"specific_resistance_fOhm_m2": 0.133, "conductance_per_fOhm_m2": 1.231, "perfect_crystal's_ballistic_conductance_per_fOhm_m2": 1.47, "percent_of_channels_reflected": 16.4, "program's_estimate_of_the_k_sum's_error_in_the_conductance_percent": 0.5}, "LAK": {"specific_resistance_fOhm_m2": 0.127, "conductance_per_fOhm_m2": 1.169, "perfect_crystal's_ballistic_conductance_per_fOhm_m2": 1.37, "percent_of_channels_reflected": 14.8, "program's_estimate_of_the_k_sum's_error_in_the_conductance_percent": 0.4}}, "clean_boundary's_specific_resistance_fOhm_m2": {"r²SCAN": 0.136, "PBEsol": 0.132, "LAK": 0.134}, "added_resistance_fOhm_m2": {"r²SCAN": -0.008, "PBEsol": 0.002, "LAK": -0.008}, "added_as_percent_of_the_clean": {"r²SCAN": -6, "PBEsol": 1, "LAK": -6}, "agreement": "The change is within our margin of 3% in some of the methods.", "in_r²SCAN": {"guest's_neighbours_within_1.25_times_its_shortest_bonds_A": {"Al": [2.76, 2.76, 2.77, 2.77, 2.77, 2.77, 2.8, 2.8, 2.8, 2.8, 2.82, 2.82]}, "widening_over_the_clean_boundary_A": -0.03, "grains'_slide_from_the_start_A": 0.0, "largest_change_in_a_distance_under_3.5_A_from_the_start_A": 0.12, "guest's_Bader_charge_e": "left out, as the program doubted its basins"}, "notes_on_the_results": {"doubts": ["The methods differ by more than twofold on what the guest adds, so its size is unsettled.", "In r²SCAN and PBEsol and LAK this cell or the clean one lacks the second, refined self-consistent run, so their difference is less sure."]}}, {"guests_per_nm2": 7.24, "guests'_spacing_along_their_rows_and_between_those_A": [2.8, 4.9], "doubts": ["Some of these results are doubtful; see the notes after them."], "results": {"r²SCAN": {"specific_resistance_fOhm_m2": 0.231, "conductance_per_fOhm_m2": 1.056, "perfect_crystal's_ballistic_conductance_per_fOhm_m2": 1.4, "percent_of_channels_reflected": 24.3, "program's_estimate_of_the_k_sum's_error_in_the_conductance_percent": 0.4}, "PBEsol": {"specific_resistance_fOhm_m2": 0.231, "conductance_per_fOhm_m2": 1.097, "perfect_crystal's_ballistic_conductance_per_fOhm_m2": 1.47, "percent_of_channels_reflected": 25.4, "program's_estimate_of_the_k_sum's_error_in_the_conductance_percent": 0.4}, "LAK": {"specific_resistance_fOhm_m2": 0.236, "conductance_per_fOhm_m2": 1.034, "perfect_crystal's_ballistic_conductance_per_fOhm_m2": 1.37, "percent_of_channels_reflected": 24.5, "program's_estimate_of_the_k_sum's_error_in_the_conductance_percent": 0.4}}, "clean_boundary's_specific_resistance_fOhm_m2": {"r²SCAN": 0.136, "PBEsol": 0.132, "LAK": 0.134}, "added_resistance_fOhm_m2": {"r²SCAN": 0.095, "PBEsol": 0.1, "LAK": 0.102}, "added_as_percent_of_the_clean": {"r²SCAN": 70, "PBEsol": 76, "LAK": 76}, "agreement": "All 3 methods with a value have it raise the resistance, by 70% to 76%.", "in_r²SCAN": {"guest's_neighbours_within_1.25_times_its_shortest_bonds_A": {"Al": [2.68, 2.68, 2.68, 2.68, 2.73, 2.73, 2.75, 2.75, 2.92, 2.92], "Cu": [2.82, 2.82]}, "widening_over_the_clean_boundary_A": -0.16, "grains'_slide_from_the_start_A": 0.0, "largest_change_in_a_distance_under_3.5_A_from_the_start_A": 0.11, "guest's_Bader_charge_e": "left out, as the program doubted its basins"}, "notes_on_the_results": {"doubts": ["In r²SCAN and PBEsol and LAK this cell or the clean one lacks the second, refined self-consistent run, so their difference is less sure."]}}], "the_boundary": {"about": "In r²SCAN, for the clean boundary in the periodic bicrystal. A bond joins atoms within 3.41 Å. An atom is disturbed if its neighbours lie, as a root mean square, over a tenth of the shortest bond from their places in either grain. So small an energy is sensitive to the k-points. ", "lattice_constants_A": [3.995, 3.995, 3.995], "energy_J_m2": 0.067, "excess_volume_A3_per_A2": 0.03, "repeat's_area_A2": 6.9, "the_boundary's_plane_is": "a mirror", "disturbed_atoms_per_nm2": 14.5, "net_bonds_missing_per_nm2": 0.0, "shortest_distances_A": {"bicrystal": {"Al–Al": 2.82}, "bulk": {"Al–Al": 2.82}}}, "structure_at_7.24_guests_per_nm2": {"guest's_place_among_the_atoms_between_counted_from_0": 9, "repeat_in_the_plane_A": [[2.8246, 0.0, 0.0], [0.0, 4.8924, 0.0]], "lower_crystal": {"fills_the_heights_below_A": 3.511, "vectors_A": [[1.4123, -2.4462, 0.0], [2.8246, 0.0, 0.0], [1.4123, -0.8154, 2.3063]], "atoms_A": [["Al", 0.711, 1.232, 6.971]]}, "atoms_between_A": [["Al", 2.123, 2.048, 4.679], ["Al", 0.711, 4.493, 4.681], ["Al", 0.711, 1.234, 6.988], ["Al", 2.123, 3.677, 6.997], ["Al", 2.123, 0.427, 9.298], ["Al", 0.71, 2.854, 9.315], ["Al", 0.71, 4.511, 11.563], ["Al", 2.123, 2.032, 11.678], ["Al", 2.123, 3.772, 13.8], ["Cu", 0.71, 1.217, 13.8], ["Al", 2.123, 2.033, 15.923], ["Al", 0.71, 4.512, 16.038], ["Al", 0.71, 2.855, 18.285], ["Al", 2.122, 0.427, 18.303], ["Al", 2.123, 3.679, 20.604], ["Al", 0.71, 1.235, 20.612], ["Al", 2.122, 2.05, 22.921], ["Al", 0.71, 4.494, 22.919]], "upper_crystal": {"fills_the_heights_above_A": 24.089, "vectors_A": [[-1.4123, 2.4462, 0.0], [-2.8246, 0.0, 0.0], [-1.4123, 0.8154, 2.3063]], "atoms_A": [["Al", 0.71, 1.233, 20.63]]}}, "notes_on_the_results": {"doubts": ["In r²SCAN the guest hardly binds to this boundary, if at all, so it wouldn't gather there. Its site lies 0.0 Å from the plane."]}, "run_times": ["r²SCAN relaxation between two leads, in our DFT code, 2 runs (15 to 30 atoms): 4 to 33 s each on 16 vCPUs (AMD EPYC, Intel Xeon 6975P-C).", "r²SCAN relaxation of a bicrystal and its third vector, in our DFT code, 2 runs (144 atoms): 56 to 65 s each on 32 vCPUs (Intel Xeon).", "r²SCAN relaxation between two leads, in our DFT code, 2 runs (75 to 180 atoms): 24 to 46 s each on 32 vCPUs (AMD EPYC).", "r²SCAN transmission in our DFT code, 2 runs (115 to 276 atoms): 1,131 to 4,291 s each on 32 vCPUs (AMD EPYC).", "PBEsol transmission in our DFT code, 2 runs (115 to 276 atoms): 683 to 2,158 s each on 32 vCPUs (AMD EPYC).", "transmission in our DFT code, with no result as it passed its time limit: 36,004 s on 32 vCPUs (Intel Xeon).", "LAK transmission in our DFT code (276 atoms): 556 s on one H100.", "r²SCAN transmission in our DFT code, 2 runs (23 to 46 atoms): 60 to 2,066 s each on 16 vCPUs (Intel Xeon, Intel Xeon 6975P-C).", "PBEsol transmission in our DFT code, 2 runs (23 to 46 atoms): 46 to 444 s each on 16 vCPUs (AMD EPYC, AMD EPYC 9755).", "LAK transmission in our DFT code, 2 runs (23 to 46 atoms): 64 to 1,241 s each on 16 vCPUs (AMD EPYC 9755, Intel Xeon 6975P-C).", "r²SCAN relaxation of a bicrystal and its third vector, in our DFT code, 4 runs (24 to 60 atoms): 10 to 38 s each on 16 vCPUs (AMD EPYC, Intel Xeon).", "LAK transmission in our DFT code (115 atoms): 1,953 s on 32 vCPUs (Intel Xeon)."]}